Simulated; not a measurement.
{"formula": "C15H17BrO3S", "space_group": "P-1", "property": "band gap", "method": {"name": "HSE06, without phonons or spin–orbit coupling, but for the values that name the coupling", "program": "dft", "known_error": "In our tests on crystals of molecules or rare-gas atoms, HSE06's gap was 2 to 4.6 eV narrower than our G₀W₀'s and 3.8 narrower than one measured band gap, though 0.3 above one edge of absorption."}, "notes": ["Coordinates of k are in the reciprocal axes of the conventional cell."], "structure": {"cell": {"a": 6.221, "b": 8.067, "c": 14.271, "alpha": 98.03, "beta": 97.26, "gamma": 95.71}, "sites": [["C", "2i", 0.0092, 0.2018, 0.4073], ["C", "2i", 0.052, 0.7351, 0.0972], ["C", "2i", 0.0485, 0.0194, 0.3764], ["C", "2i", 0.0741, 0.7136, 0.1964], ["C", "2i", 0.0941, 0.803, 0.9442], ["C", "2i", 0.1099, 0.2839, 0.0951], ["C", "2i", 0.1109, 0.3831, 0.791], ["C", "2i", 0.1512, 0.3527, 0.943], ["C", "2i", 0.1805, 0.8151, 0.0395], ["C", "2i", 0.1873, 0.45, 0.7088], ["C", "2i", 0.2162, 0.3094, 0.4594], ["C", "2i", 0.2377, 0.3649, 0.0379], ["C", "2i", 0.2347, 0.0155, 0.3165], ["C", "2i", 0.3999, 0.3034, 0.3983], ["C", "2i", 0.4437, 0.122, 0.3685], ["H", "2i", 0.0494, 0.7454, 0.6565], ["H", "2i", 0.0564, 0.4318, 0.6488], ["H", "2i", 0.1005, 0.0539, 0.6639], ["H", "2i", 0.0944, 0.9603, 0.4393], ["H", "2i", 0.1203, 0.7947, 0.5475], ["H", "2i", 0.1681, 0.2904, 0.1704], ["H", "2i", 0.186, 0.0581, 0.2479], ["H", "2i", 0.1835, 0.4398, 0.4784], ["H", "2i", 0.2453, 0.5841, 0.7295], ["H", "2i", 0.2688, 0.2633, 0.5263], ["H", "2i", 0.3251, 0.3868, 0.6879], ["H", "2i", 0.3399, 0.8823, 0.0674], ["H", "2i", 0.3561, 0.3618, 0.3346], ["H", "2i", 0.3952, 0.4346, 0.0672], ["H", "2i", 0.4289, 0.8825, 0.6775], ["H", "2i", 0.4507, 0.623, 0.5627], ["H", "2i", 0.5017, 0.0687, 0.4323], ["O", "2i", 0.2477, 0.4247, 0.875], ["O", "2i", 0.3011, 0.7165, 0.364], ["O", "2i", 0.4841, 0.815, 0.233], ["S", "2i", 0.2935, 0.804, 0.2818], ["Br", "2i", 0.2625, 0.913, 0.8631]], "relaxed_in": "r²SCAN+rVV10", "starting_structure": "a measured one from the Crystallography Open Database"}, "values": {"band_gap_eV": 4.29, "gap_type": "direct", "valence_top_at": "zone-boundary point k = (0.5, 0, −0.5)", "conduction_bottom_at": "zone-boundary point k = (0.5, 0, −0.5)", "least_direct_gap_eV": 4.29, "band_gap_with_spin_orbit_eV": 4.29}, "ground_state": {"method": "r²SCAN+rVV10", "program": "dft", "energy_above_hull_meV_per_atom": 179, "band_gap_eV": 3.54, "magnetic_order": "none"}, "notes_on_the_results": {"notes": ["The valence bands are as high at the zone-boundary point k = (0.5, 0, 0), to within 0.01 eV.", "Spin–orbit coupling doesn't change the gap in r²SCAN on this structure, and so is taken not to change HSE06's."]}, "run_times": {"this_property": ["HSE06 single point with band energies (74 atoms, 12 k-points, bands at 6 k-points): 47 s on 32 vCPUs (Intel Xeon).", "r²SCAN single point, 2 runs (74 atoms): 14 s (18 k-points) and 21 s (60 k-points) on 16 vCPUs.", "r²SCAN single point with band energies, 2 runs (74 atoms, 18 k-points): 13 s (bands at 35 k-points) and 77 s (bands at 87 k-points) on 16 vCPUs.", "r²SCAN+SOC single point with band energies (74 atoms, 18 k-points, with a search for the band edges over many further k-points): 29 s on 16 vCPUs (AMD EPYC).", "Together these used 66 vCPU-minutes.", "Of these, the runs added for a study of the band edges with spin–orbit coupling (methods run: r²SCAN, r²SCAN+SOC) used 41 vCPU-minutes.", "A calculation may also rest on runs that weren't added for it."]}}